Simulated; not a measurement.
{"formula": "Ce3Ta2N6", "space_group": "I4/mmm", "property": "magnetic ground state among collinear orders", "method": {"name": "r²SCAN", "program": "dft", "known_error": "On compounds of Ce, Yb and the actinides in our tests, it told rightly whether a magnet has a net moment or is an antiferromagnet in 29 of 41, and gave moments to 30 of 43 that have no magnetic order."}, "notes": ["The moments are spins alone, and a site's is that within a sphere whose radius is about 0.4 of its atom's shortest bond.", "A label such as Ce1 counts that element's sites, in the structure's order.", "The values with spin–orbit coupling rest on a further run, with no atom moved and the spins started along c. All the others leave it out. A small change in Ce's spin doesn't show that the coupling matters little.", "The polarisation is averaged over about 0.1 eV.", "r²SCAN leaves the 4f electron of trivalent Ce at the Fermi level, which can make an insulator a metal. A partly filled 4f shell has several states in r²SCAN, and a calculation can end in one that is up to 0.1 eV per atom above the lowest.", "r²SCAN can give a metal moments that are too large, or that the real one lacks, and can choose the wrong order.", "The moment on Ce is the spin alone, without the orbital moment, which opposes the spin and is usually larger."], "caution": "Some of these results are doubtful; see the notes after them.", "structure": {"cell": {"a": 4.031, "c": 19.822}, "sites": [["Ce", "2a", 0, 0, 0], ["Ce", "4e", 0, 0, 0.182], ["Ta", "4e", 0, 0, 0.3996], ["N", "4e", 0, 0, 0.3011], ["N", "8g", 0, 0.5, 0.0834]], "relaxed_in": "r²SCAN", "starting_structure": "a calculated one from the Materials Project"}, "values": {"magnetic_order": "ferromagnetic", "kind_of_order_is_decided_in_this_method": false, "net_moment_μB_per_formula_unit": 3.11, "magnetisation_T": 0.22, "site_moments_μB": {"Ce1": 0.79, "Ce2": 0.91}, "spin_polarisation_at_fermi_level_percent": 59, "with_spin_orbit": {"sizes_of_spin_moments_μB": {"Ce": {"from": 0.78, "to": 0.9}}, "net_spin_moment_μB_per_formula_unit": 3.07}, "without_it_on_the_same_k_points": {"sizes_of_spin_moments_μB": {"Ce": {"from": 0.8, "to": 0.92}}, "net_spin_moment_μB_per_formula_unit": 3.13}, "list_of_orders_from_another_structure_or_filling": [{"order": "spins opposed in all of the Ce1–Ce2 pairs at 3.59 Å, half of the Ce2–Ce2 pairs at 3.92 Å, half of the Ce1–Ce2 pairs at 5.40 Å and all of the Ce2–Ce2 pairs at 5.70 Å", "energy_meV_per_magnetic_atom": -22}, {"order": "spins opposed in none of the Ce1–Ce2 pairs at 3.59 Å, half of the Ce2–Ce2 pairs at 3.92 Å, half of the Ce1–Ce2 pairs at 5.40 Å and all of the Ce2–Ce2 pairs at 5.70 Å", "energy_meV_per_magnetic_atom": -19.4}, {"order": "spins opposed in none of the Ce1–Ce2 pairs at 3.59 Å, half of the Ce2–Ce2 pairs at 3.92 Å, all of the Ce1–Ce2 pairs at 5.40 Å and none of the Ce2–Ce2 pairs at 5.70 Å", "energy_meV_per_magnetic_atom": -14.6}, {"order": "parallel spins", "energy_meV_per_magnetic_atom": 0}]}, "ground_state": {"method": "r²SCAN", "program": "dft", "energy_above_hull_meV_per_atom": 0}, "notes_on_the_results": {"notes": ["By their coarse meshes of k-points, the list's energies can be several meV off.", "The magnetic order is undecided, since the lowest states are too close to rank with confidence. One of them has opposed spins and no net moment, and the values are for another. The pairs that N bridges at over 140° are Ce–N–Ce at 5.41 Å (175°) and 5.70 Å (167°).", "This is the lowest state found from 14 collinear starts. The list's distances and energies, per Ce, are from rougher runs with fewer k-points, on the structure to which parallel spins first relaxed. With the two compared states relaxed and with the full k-points, the best other state lies 1.3 meV per Ce higher. The list leaves out further states, from −4.9 up.", "Parallel spins gain 23 meV per Ce on leaving the crystal's symmetry, under which the electrons share a degenerate level's orbitals equally. That comes from filling some of those orbitals rather than others, together with the distortion, and mostly from the filling if the atoms hardly move.", "Spin–orbit coupling, which the search of orders leaves out, splits an f shell's levels by itself, so the real crystal may gain nothing by distorting.", "The list is from before parallel spins gained 23 meV per Ce, so its differences hold much of that gain, and aren't couplings of the spins."]}}